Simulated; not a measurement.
{"formula": "RhIn0.5Ga0.5", "space_group": "Pm-3m", "property": "random alloy", "of": {"alloy": "RhIn1-xGax", "x": 0.5}, "method": {"name": "r²SCAN on a special quasirandom cell of 60 atoms, at 0 K and without the entropy of mixing", "program": "The DFT code, and icet 4.0 for the arrangement", "known_error": "We have no test on such alloys, and in our tests on eight alloys of two metals, the mixing energy missed the measured or fitted one by 17 meV per atom on average, and by 48 in Cu–Au."}, "notes": ["Neither end member was found to have moments, and the cell was calculated without spin.", "The distances are means over each shared site's 8 nearest atoms in the structure that is given, and leave out any bond that the cell has formed since."], "caution": "Some of these results are doubtful; see the notes after them.", "values": {"mixing_energy_meV_per_atom": 39.7, "interaction_parameter_eV_per_shared_site": 0.318, "formation_energy_eV_per_atom": -0.582, "density_g_per_cm3": 10.77, "volume_Å3_per_atom": 15.05, "volume_above_vegards_law_percent": 1.0, "mean_lengths_of_the_given_structures_bonds_Å": {"Rh–In": 2.74, "Rh–Ga": 2.65}}, "structure": {"cell": {"a": 3.114}, "sites": [["Rh", "1a", 0, 0, 0], [{"In": 0.5, "Ga": 0.5}, "1b", 0.5, 0.5, 0.5]], "relaxed_in": "r²SCAN", "starting_structure": "one between the relaxed RhIn and RhGa, both begun in the structure of RhIn, which is a measured one from the Crystallography Open Database"}, "ground_state": {"method": "r²SCAN", "program": "dft", "energy_above_hull_meV_per_atom": 45}, "notes_on_the_results": {"notes": ["The cell didn't keep the structure that is given, since it was strained by 4%, so its values are those of a distorted form.", "Among measured and predicted phases the hull is of Rh5InGa4 (P4/mmm) and RhIn (Pm-3m), and lies 5 meV per atom below the end members in this structure, from which the mixing energy is taken.", "The mixing energy takes the end members on their usual meshes, and would be 39.9 meV per atom with them on the cell's own k-points. In our tests on small cells of metals, the k-points left errors of up to 4 meV per atom in the mixing energy.", "The structure is the supercell's average, in RhIn's symmetry, and the atoms lie up to 0.25 Å from its sites. A learned potential took the relaxation's first steps, and DFT finished it.", "The formation energy is relative to fcc Rh, α-Ga and tetragonal In.", "Another structure of this formula, one from Alexandria in space group P4/mmm, lies 36 meV per atom below the crystal. That structure has a formation energy of −0.618 eV per atom and 15.0 Å³ per atom, and is listed with 4 atoms in its primitive cell. On its own mesh of k-points, that structure's gap is zero in r²SCAN."]}, "run_times": {"this_property": ["r²SCAN single point, 10 runs (2 atoms): from 2 s (256 k-points, spin-polarised) to 22 s (3,600 k-points) on 4 vCPUs, summing to 70 s.", "r²SCAN single point (60 atoms, 120 k-points): 15 min on 16 vCPUs (AMD EPYC).", "r²SCAN relaxation, 5 runs (2 atoms): from 6 s (8,788 k-points, 3 steps) to 33 s (2,916 k-points, spin-polarised, 4 steps) on 4 vCPUs, summing to 83 s.", "r²SCAN relaxation (60 atoms, 48 k-points, 6 steps): 27 min on 16 vCPUs (AMD EPYC).", "r²SCAN single point with band energies, 2 runs (2 atoms): 2 s (1,458 k-points, bands at 288 k-points) and 3 s (1,372 k-points, bands at 231 k-points) on 4 vCPUs (AMD EPYC).", "The learned potential PET-MAD, first guess at the structure, which DFT may not use (2 atoms): 9 s on 4 vCPUs (AMD EPYC).", "The learned potential PET-MAD, relaxations of the shaken end members, with the choice of their supercell (60 atoms): 34 s on 4 vCPUs (AMD EPYC).", "icet and the learned potential PET-MAD, search for a special quasirandom structure, and its relaxation to start DFT from (60 atoms): 29 s on 4 vCPUs (Intel Xeon).", "r²SCAN relaxation, unconverged (60 atoms, 48 k-points, 6 steps): 34 min on 16 vCPUs (AMD EPYC).", "Together these used 20 vCPU-hours.", "Its runs, timed or not, include those on its pure end members."]}}